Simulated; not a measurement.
{"formula": "Sr2IrP", "space_group": "P2_1/m", "property": "band gap", "method": {"name": "HSE06, without phonons or spin–orbit coupling, but for the values that name the coupling", "program": "dft", "known_error": "In our tests HSE06 closed several narrow gaps, of up to 0.3 eV, and an optical one of 0.75 eV. A zero can also be false where the real crystal has a lower symmetry."}, "values": {"band_gap_eV": 0.0, "band_gap_with_spin_orbit_eV": 0.0}, "structure": {"cell": {"a": 5.525, "b": 4.403, "c": 8.64, "beta": 99.78}, "sites": [["Sr", "2e", 0.2149, 0.25, 0.4208], ["Sr", "2e", 0.7322, 0.25, 0.9291], ["Ir", "2e", 0.1996, 0.25, 0.7653], ["P", "2e", 0.6906, 0.25, 0.2695]], "relaxed_in": "r²SCAN+rVV10", "starting_structure": "a calculated one from the Alexandria database"}, "ground_state": {"method": "r²SCAN+rVV10", "program": "dft", "energy_above_hull_meV_per_atom": 112, "band_gap_eV": 0.0, "band_gap_with_spin_orbit_eV": 0.0, "magnetic_order": "none"}, "notes_on_the_results": {"notes": ["The valence and conduction bands overlap, by at least 0.09 eV.", "When HSE06 is made self-consistent with spin–orbit coupling, any gap is still under 0.05 eV."]}, "run_times": {"this_property": ["HSE06 single point with band energies (8 atoms, 80 k-points, bands at 13 k-points): 22 s on 16 vCPUs (Intel Xeon).", "HSE06+SOC single point with band energies (8 atoms, 80 k-points, bands at 4 k-points): 4.3 min on 16 vCPUs (Intel Xeon).", "Together these used 75 vCPU-minutes."]}}